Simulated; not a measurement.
{"title": "Diffusion of N through NiAl, as an interstitial", "series": ["Light impurities in NiAl, between the sites", "N in intermetallic compounds, between the sites"], "method": "Plane-wave PAW DFT in VASP 6.6.1, in a neutral periodic cell of the ideal crystal, of fixed size, with no spin–orbit coupling. The supercells have no spin, though PBEsol tested the guest's main structures for a moment. The learned potentials PET-OMat-S 1.0 and PET-MAD-S 1.6 proposed structures and shaped the optimiser's steps, and give none of the values. r²SCAN relaxed them with quicker settings: a coarse 2×2×2 k-mesh, a smearing of 0.2 eV, a cutoff of 400 eV, and softer PAW datasets, some with fewer semicore shells. Those also gave the guest's force constants, by central differences with the host held still. Its final energies are single points at 500 eV, with the recommended or harder datasets, on a 5×5×5 mesh in the coarse mesh's density (Harris's energy), extrapolated from a smearing of 0.1 eV to none. For those each structure was given any symmetry that it had within 0.1 Å, and stretched to those datasets' lattice, which was relaxed at 800 eV. r²SCAN+rVV10, PBEsol and RPBE gave single points at those structures on the coarse mesh, stretched to each one's own lattice (for r²SCAN+rVV10 only to first order, by the pressure), and take r²SCAN's correction for the mesh and its force constants. Each relaxed its own gases and elements.", "search": "Between them the potentials found 9 forms and tried 49 paths. r²SCAN's runs on those that could matter numbered 3 for single points, 2 for relaxations and 1 for searches for saddles. Each new saddle that converged was followed down to its ends. Twenty random cases were searched again, harder and from another seed but with the same potentials. They gave no path that was over 0.02 eV (1%) lower. The guest may push out a host atom that stays near, but the crystal has no other defect. In a real film, grain boundaries are often much faster than the lattice.", "definitions": "A migration barrier is the highest saddle of the lowest path found on which the guest can travel without end in those directions, over its lowest form. Directions are on the conventional cell's three axes. The diffusivity is a lone interstitial's, from harmonic transition-state theory for each hop found, summed over the crystal's network of them. It counts only the guest's own vibrations, and leaves out the host's, tunnelling, recrossing, expansion, melting and changes of phase. The theory fails where a barrier is under a few kT, and an error of 0.1 eV is 0.75 decades at 400 °C. The activation energy and D₀ are those of the tangent to ln D against 1/kT. The permeability is the interstitials' steady flux times a film's thickness, with 1 bar of each named gas on one side and no guest on the other. It assumes a dilute solution, surfaces in equilibrium with the gases, and that no compound of the guest forms, so under a reactive gas it's only a coefficient, to be scaled down to the guest's real activity. A relaxation volume is the defect's swelling of the crystal at a fixed shape: the rise in the cell's pressure times its volume, over the bulk modulus for an even scaling of the perfect crystal. A free crystal's can differ much where the crystal is anisotropic or its atoms shift under pressure, and a small one even in sign. The strain energy is roughly what the even swelling would release, and hasn't been taken off.", "known_errors": "The main method was set against measurements of B, C, N or O in compounds: 1 of its activation energies was off by 8% (0.17 eV too high). That had too few cases for a verdict. Any other quantity here is unchecked. In tests, a still finer mesh moved barriers by up to 0.04 eV (3%) in eight cases, harder datasets at 600 eV by up to 0.01 eV (1%) in six, and a self-consistent density by as much in five. The fine mesh's own correction can be 0.2 eV (about 10%), so the path that the coarse one chose may not be quite the lowest. The cell's size wasn't tested. Relaxation volumes come from the coarse mesh, and were up to 12% off for five interstitials, and probably about 20% for copper's vacancy, though one doubtful test gave 50%. A hop that seemed to lie well under the highest had only one single point, which can miss its top.", "host": {"name": "NiAl", "structure": "CsCl type", "space_group": "Pm-3m (221)", "r²SCAN lattice constants, Å": [2.862, 2.862, 2.862], "r²SCAN bulk modulus, under a uniform stretch with no relaxation, GPa": 180, "supercell": "108 sites, about 12 Å or more from their images", "formation energy, eV per atom": {"r²SCAN": -0.69, "r²SCAN+rVV10": -0.69, "PBEsol": -0.68, "RPBE": -0.64}, "r²SCAN mean Bader charges, e": {"Ni": -1.88, "Al": 1.88}}, "traps": "In r²SCAN, the Al vacancy binds this guest by 1.17 eV. That vacancy isn't a plain one: when alone a host atom takes another element's site, and with the guest a host atom takes another element's site. In r²SCAN, the Ni vacancy binds this guest by 1.04 eV. Such traps lower the effective diffusivity, but not the steady permeation by interstitials.", "values": {"migration barrier in all three dimensions, eV": {"static": {"r²SCAN": 0.49, "r²SCAN+rVV10": 0.5, "PBEsol": 0.45, "RPBE": 0.34}, "with zero-point energies": {"r²SCAN": 0.47, "r²SCAN+rVV10": 0.48, "PBEsol": 0.44, "RPBE": 0.33}}, "agreement": "r²SCAN, r²SCAN+rVV10, PBEsol and RPBE put the lowest static barrier from 0.34 to 0.50 eV, a spread of 33% of r²SCAN's value.", "diffusivity": {"log₁₀ D, with D in m²/s": {"100 °C": {"r²SCAN": -13.2, "r²SCAN+rVV10": -13.3, "PBEsol": -12.7, "RPBE": -11.3}, "400 °C": {"r²SCAN": -10.3, "r²SCAN+rVV10": -10.4, "PBEsol": -10.0, "RPBE": -9.3}, "800 °C": {"r²SCAN": -9.0, "r²SCAN+rVV10": -9.0, "PBEsol": -8.8, "RPBE": -8.4}}, "activation energy at 400 °C, eV": {"r²SCAN": 0.47, "r²SCAN+rVV10": 0.48, "PBEsol": 0.44, "RPBE": 0.33}, "log₁₀ D₀ at 400 °C, with D₀ in m²/s": {"r²SCAN": -6.8, "r²SCAN+rVV10": -6.8, "PBEsol": -6.7, "RPBE": -6.8}}, "log₁₀ of the permeability, in atoms m⁻¹ s⁻¹": {"under N₂": {"100 °C": {"r²SCAN": -8.9, "r²SCAN+rVV10": -7.5, "PBEsol": -5.5, "RPBE": -11.6}, "400 °C": {"r²SCAN": 3.1, "r²SCAN+rVV10": 3.9, "PBEsol": 5.0, "RPBE": 1.6}, "800 °C": {"r²SCAN": 8.8, "r²SCAN+rVV10": 9.2, "PBEsol": 9.9, "RPBE": 7.8}}, "under NH₃ and H₂": {"100 °C": {"r²SCAN": -12.1, "r²SCAN+rVV10": -10.9, "PBEsol": -12.1, "RPBE": -12.7}, "400 °C": {"r²SCAN": 3.9, "r²SCAN+rVV10": 4.6, "PBEsol": 3.9, "RPBE": 3.6}, "800 °C": {"r²SCAN": 11.5, "r²SCAN+rVV10": 12.0, "PBEsol": 11.5, "RPBE": 11.3}}}}, "the lowest form, in r²SCAN": {"form": "The guest lies 1.43 Å from the nearest site, which is one of Ni.", "guest's nearest atoms' distances, Å": {"Ni": [1.85, 1.85], "Al": [1.98, 1.98, 1.98, 1.98]}, "guest's Bader charge, e": -2.19, "guest's Bader volume, Å³": 11.5, "quanta of the guest's vibrations, meV": [54, 54, 92], "relaxation volume, Å³": 8.8, "strain energy of the fixed cell, eV": 0.03, "atoms around the guest (x y z from it, Å)": "Ni 0.00 0.00 1.85; Ni 0.00 0.00 -1.85; Al -1.40 -1.40 0.00; Al 1.40 1.40 0.00; Al -1.40 1.40 0.00; Al 1.40 -1.40 0.00; Ni -2.90 0.00 -1.44; Ni 0.00 -2.90 -1.44; Ni -2.90 0.00 1.44; Ni 0.00 -2.90 1.44; Ni 2.90 0.00 -1.44; Ni 0.00 2.90 -1.44; Ni 2.90 0.00 1.44; Ni 0.00 2.90 1.44"}, "the highest saddle for travel in all three dimensions, in r²SCAN": {"on a hop in which": "the guest moves 1.43 Å", "form": "The guest lies 1.59 Å from the nearest site, which is one of Al.", "guest's nearest atoms' distances, Å": {"Al": [1.81, 1.81], "Ni": [1.87, 1.87]}, "guest's Bader charge, e": -1.85, "guest's Bader volume, Å³": 11.1, "quanta of the guest's vibrations across the path, meV": [72, 91], "relaxation volume, Å³": 10.3, "strain energy of the fixed cell, eV": 0.05, "atoms around the guest (x y z from it, Å)": "Al -1.66 -0.73 0.00; Al 1.66 -0.73 0.00; Ni 0.00 0.78 1.70; Ni 0.00 0.78 -1.70; Al 1.43 2.14 0.00; Al -1.43 2.14 0.00; Ni 0.00 -2.13 -1.47; Ni 0.00 -2.13 1.47; Al 1.47 -0.70 2.91; Al -1.47 -0.70 2.91; Al 1.47 -0.70 -2.91; Al -1.47 -0.70 -2.91; Ni -2.92 0.76 -1.45; Ni -2.92 0.76 1.45; Ni 2.92 0.76 -1.45; Ni 2.92 0.76 1.45"}, "path": {"about": "These hops can be repeated without end, with any steps between forms that differ by under 0.35 Å, which are taken to have no barrier and aren't listed. Energies here are r²SCAN's with the quicker settings, which can be 0.1 eV or more off, over form A, which is the lowest. A form with no energy wasn't fully relaxed in DFT, and its shape may be a learned potential's.", "forms": {"A": {"energy, eV": 0.0, "form": "The guest lies 1.43 Å from the nearest site, which is one of Ni.", "guest's nearest atoms' distances, Å": {"Ni": [1.85, 1.85], "Al": [1.98, 1.98, 1.98, 1.98]}}, "B": {"energy, eV": 0.13, "form": "The guest lies 1.43 Å from the nearest site, which is one of Al.", "guest's nearest atoms' distances, Å": {"Al": [1.78, 1.78], "Ni": [2.01, 2.01, 2.01, 2.01]}}}, "hops": [{"from": "A", "to": "B", "in which": "the guest moves 1.43 Å", "top, eV": 0.49}, {"from": "B", "to": "A", "in which": "the guest moves 1.43 Å", "top, eV": 0.49}]}, "run_times": ["a perfect crystal, relaxed in r²SCAN in VASP, 4 runs (1 to 2 atoms): 49 to 99 s each on 32 vCPUs (AMD EPYC).", "a perfect crystal, relaxed in PBEsol in VASP, 3 runs (1 to 2 atoms): 27 to 43 s each on 32 vCPUs (AMD EPYC, Intel Xeon).", "a perfect crystal, relaxed in RPBE in VASP, 3 runs (1 to 2 atoms): 27 to 74 s each on 32 vCPUs (AMD EPYC, Intel Xeon).", "a perfect crystal, relaxed in r²SCAN+rVV10 in VASP, 3 runs (1 to 2 atoms): 52 to 110 s each on 32 vCPUs (AMD EPYC, Intel Xeon).", "a reference gas, relaxed in r²SCAN in VASP, with its vibrations, 3 runs (2 to 4 atoms): 197 to 542 s each on 16 vCPUs (AMD EPYC).", "a reference gas, relaxed in PBEsol in VASP, with its vibrations, 3 runs (2 to 4 atoms): 131 to 211 s each on 16 vCPUs (AMD EPYC).", "a reference gas, relaxed in RPBE in VASP, with its vibrations, 3 runs (2 to 4 atoms): 90 to 210 s each on 16 vCPUs (AMD EPYC).", "a reference gas, relaxed in r²SCAN+rVV10 in VASP, with its vibrations, 3 runs (2 to 4 atoms): 550 to 1,448 s each on 16 vCPUs (AMD EPYC).", "single points in r²SCAN and r²SCAN+rVV10 in VASP, with Bader charges by critic2, and r²SCAN's levels on the fine mesh, 4 runs (108 to 109 atoms): 1,374 to 3,109 s each on 32 vCPUs (AMD EPYC, Intel Xeon).", "a PBEsol single point in VASP, on the coarse mesh, 4 runs (108 to 109 atoms): 410 to 590 s each on 16 vCPUs (AMD EPYC, Intel Xeon).", "a RPBE single point in VASP, on the coarse mesh, 4 runs (108 to 109 atoms): 588 to 649 s each on 16 vCPUs (AMD EPYC, Intel Xeon).", "a search for forms and paths with the learned potential PET-OMat-S 1.0, which only proposes structures (109 atoms): 563 s on 8 vCPUs (AMD EPYC).", "a search for forms and paths with the learned potential PET-MAD-S 1.6, which only proposes structures (109 atoms): 822 s on 8 vCPUs (AMD EPYC).", "the choice of the next runs, with any further paths from the learned potential PET-OMat-S 1.0, 3 runs: 2 s each on 4 vCPUs (AMD EPYC).", "a r²SCAN single point in VASP, to screen a proposed structure, 3 runs (109 atoms): 501 to 702 s each on 16 vCPUs (AMD EPYC, Intel Xeon).", "a r²SCAN relaxation in VASP, with the guest's force constants, 2 runs (109 atoms): 1,632 to 2,757 s each on 32 vCPUs (AMD EPYC).", "a r²SCAN search for a saddle in VASP, with the guest's force constants and a descent to its ends (109 atoms): 2,593 s on 32 vCPUs (AMD EPYC).", "PBEsol single points in VASP, with and without spin, 2 runs (109 atoms): 2,401 to 2,894 s each on 16 vCPUs (AMD EPYC, Intel Xeon)."]}